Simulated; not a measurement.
{"formula": "Ti3GeC2", "space_group": "P6_3/mmc", "property": "the optical frequencies, with the atoms that move in each", "method": {"name": "lattice dynamics at Γ, starting from the crystal as relaxed in LDA", "program": "our DFT code", "run_in": "LDA", "as_run": ["Our DFT code calculated the vibrations at Γ by perturbation theory in LDA, for the relaxed crystal."], "in_general": "The harmonic frequencies at the zone centre of the primitive cell are calculated in the ground state's own method and magnetic order, for a metal or an insulator. They leave out the longitudinal shift, anharmonicity and the rest of the zone, so they can't show that a crystal is stable. Against 15 or more crystals' measurements, r²SCAN's and HSE06's highest frequency was typically 2 or 3% off, more if soft. Our DFT code gives the force constants, or VASP the forces on displaced atoms, from which our own scripts take them. The scripts impose the crystal's symmetry and the acoustic sum rule, and find the modes."}, "notes": ["Our DFT code calculated the vibrations at Γ by perturbation theory in LDA, for the relaxed crystal."], "structure": {"cell": {"a": 3.041, "c": 17.542}, "sites": [["Ti", "2a", 0, 0, 0], ["Ti", "4f", "1/3", "2/3", 0.1329], ["Ge", "2b", 0, 0, 0.25], ["C", "4f", "1/3", "2/3", 0.5717]], "relaxed_in": "LDA", "starting_structure": "a calculated one from the Materials Project"}, "values": {"lowest_optical_vibration_at_Γ_in_cm⁻¹": 88, "highest_vibration_at_Γ_without_the_longitudinal_shift_in_cm⁻¹": 692}, "notes_on_the_results": {"notes": ["Optical vibrations at Γ in cm⁻¹, each with the element that has the largest share of its kinetic energy: 88 (×2, 86% Ti), 93 (×2, 89% Ge), 129 (×2, 69% Ge), 135 (86% Ti), 159 (75% Ge), 193 (×2, 82% Ti), 194 (×2, 93% Ti), 246 (66% Ge), 281 (94% Ti), 289 (×2, 99% Ti), 291 (×2, 100% Ti), 310 (71% Ti), 415 (98% Ti), 423 (94% Ti), 589 (85% C), 593 (84% C), 642 (×2, 93% C), 644 (×2, 92% C), 647 (×2, 86% C), 647 (×2, 86% C), 685 (94% C), 692 (94% C).", "Each element's frequency in cm⁻¹, if one of its atoms moved in every primitive cell, all in step, with the other atoms held, as a root mean square over sites and directions: Ti 293, Ge 151 and C 611. That leaves out the forces between an atom and its own copies, the nearest 3.0 Å away, so an atom that moved alone could be far faster. The root mean square of all the frequencies at Γ, with the three acoustic ones as zero, is 414 cm⁻¹."]}, "run_times": {"this_calculation": ["Our DFT code, LDA DFPT Γ-point phonons with their ground state (12 atoms, 768 k-points): 2.5 min on 16 vCPUs (AMD EPYC)."]}}